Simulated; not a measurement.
{"formula": "Co2SiO4", "space_group": "Pnma", "property": "electronic permittivity and Born charges", "method": {"name": "HSE06 perturbation theory, with the ions held, on the structure from r²SCAN+U (U = 2.3 eV on Co), in its magnetic order", "program": "dft", "known_error": "In our tests of HSE06 on 15 magnetic insulators, beside four in which it gave no value or didn't finish, the electronic permittivity was typically 6% from the measured one, and no crystal's mean error was much over 10%, except in two compounds of Eu, whose values were 20 and 51% too high."}, "notes": ["The indices and the reflectance, at normal incidence, hold well below the gap and above the vibrations, and the polarisability is by Clausius and Mossotti's relation. A single permittivity is a mean over directions, and the single index and the reflectance follow from the mean electronic permittivity. The principal indices are listed lowest first, and the birefringence is their spread.", "Tensors have x along a and y in the plane of a and b, and a Born tensor is that of the atom at its site's listed position, with a row for each direction of the field. An element's sites are numbered in the structure's order.", "The structure's stability wasn't tested in HSE06.", "The remaining notes are on the crystal's structure and ground state.", "In our tests on oxides, the gap in r²SCAN with a U missed measured ones by 0.5 eV on average, and was about as often too wide as too narrow.", "r²SCAN+U can choose the wrong magnetic order, or give one to a crystal that really has none."], "values": {"electronic_permittivity": 3.45, "refractive_index": 1.86, "principal_refractive_indices": [1.824, 1.867, 1.878], "birefringence": 0.054, "reflectance_below_the_gap": 0.09, "electronic_polarisability_Å3_per_formula_unit": 7.96, "electronic_permittivity_tensor": [[3.33, 0, 0], [0, 3.48, 0], [0, 0, 3.53]], "born_charges_e": [{"site": "Co1", "mean": 2.12, "tensor": [[1.87, -0.38, 0.06], [-0.36, 2.19, -0.15], [0.04, -0.08, 2.29]]}, {"site": "Co2", "mean": 2.31, "tensor": [[2.55, 0, 0.18], [0, 2.36, 0], [0.11, 0, 2.02]]}, {"site": "Si", "mean": 3.12, "tensor": [[2.73, 0, 0.02], [0, 3.06, 0], [-0.07, 0, 3.58]]}, {"site": "O1", "mean": -1.86, "tensor": [[-2.06, 0, 0.07], [0, -1.69, 0], [0.1, 0, -1.84]]}, {"site": "O2", "mean": -1.91, "tensor": [[-1.58, 0, -0.08], [0, -1.61, 0], [-0.1, 0, -2.55]]}, {"site": "O3", "mean": -1.89, "tensor": [[-1.76, 0.23, 0.05], [0.22, -2.16, 0.03], [-0.04, 0.14, -1.75]]}]}, "measured": ["Measured on Co2SiO4 (beta (modified spinel), Imma): refractive index 1.95 (at 589 nm, greatest principal value).", "Measured on Co2SiO4 (beta (modified spinel), Imma): refractive index 1.93 (at 589 nm, middle principal value)."], "structure": {"cell": {"a": 10.265, "b": 6.027, "c": 4.799}, "sites": [["Co", "4a", 0, 0, 0], ["Co", "4c", 0.2207, 0.25, 0.4899], ["Si", "4c", 0.4039, 0.25, 0.9274], ["O", "4c", 0.0507, 0.25, 0.716], ["O", "4c", 0.408, 0.25, 0.2652], ["O", "8d", 0.165, 0.5343, 0.2806]], "relaxed_in": "r²SCAN+U (U = 2.3 eV on Co)", "starting_structure": "a measured one from the Crystallography Open Database"}, "ground_state": {"method": "r²SCAN+U", "program": "dft", "energy_above_hull_meV_per_atom": 0, "magnetic_order": "antiferromagnetic"}, "run_times": {"this_property": ["HSE06 single point (28 atoms, 18 k-points, spin-polarised): 6.1 min on 16 vCPUs (AMD EPYC).", "HSE06 DFPT permittivity and Born charges with their ground state (28 atoms, 18 k-points, spin-polarised): 22 min on 32 vCPUs (AMD EPYC).", "Together these used 14 vCPU-hours."]}}